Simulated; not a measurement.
{"formula": "PaRu2Au", "space_group": "P4/mmm", "property": "relaxed structure and formation energy", "method": {"name": "r²SCAN", "program": "dft", "known_error": "On compounds of Pa to Cm in our tests, with or without rVV10, it missed over 50 measured formation enthalpies by 0.07 to 0.08 eV per atom and 147 volumes by 2.2% on average. Its competing phases and elements may have used any of our builds. Put on one zero, their energies agreed within 0.13 meV per atom in nine of ten, but about one magnetic run in fifty ended in another state."}, "notes": ["A learned potential took the relaxation's first steps, and DFT finished it. No distortion of lower symmetry was looked for, except any that an order of spins or orbitals brings, so the crystal may be unstable against one.", "The values with spin–orbit coupling rest on a further run, with no atom moved and the spins started along c. All the others leave it out. With Pa to Cm we haven't tested the coupling's effect on the formation energy against measurement, and it can differ much between functionals and between programs.", "The hull is built from a list of measured and predicted phases of these elements, in the same method. Most of those were relaxed by a learned potential and then loosely by DFT, which in a few left the potential's cell as it was.", "In our tests the cohesive energies of 22 transition metals missed by 0.4 eV per atom on average, and a compound carries its elements' errors in proportion.", "In our tests the cohesive energies of Th to Cm missed by up to 1 eV per atom.", "The states at the Fermi level are averaged over about 0.1 eV.", "Our list of phases has no other structure of this formula, so none was compared.", "Few compounds of Pa have been made, so a missing competing phase is likelier than usual.", "Protactinium has no stable isotope, so this crystal is radioactive.", "DFT can miss strong correlation in the 5f bands of protactinium, so the real states at the Fermi level may be quite different.", "The magnetic orders were compared without spin–orbit coupling, which is strong on Ru, and can change which is lowest."], "caution": "Some of these results are doubtful; see the notes after them.", "structure": {"cell": {"a": 4.245, "c": 3.802}, "sites": [["Pa", "1a", 0, 0, 0], ["Ru", "2e", 0, 0.5, 0.5], ["Au", "1c", 0.5, 0.5, 0]], "relaxed_in": "r²SCAN", "before_relaxation": {"source": "a calculated one from the Open Quantum Materials Database", "space_group": "P4/mmm", "cell": {"a": 4.277, "c": 3.826}, "sites": [["Pa", "1a", 0, 0, 0], ["Ru", "2e", 0, 0.5, 0.5], ["Au", "1c", 0.5, 0.5, 0]]}}, "values": {"formation_energy_eV_per_atom": -0.458, "energy_above_hull_meV_per_atom": 0, "cohesive_energy_eV_per_atom": 6.06, "band_gap_eV": 0.0, "states_at_fermi_level_per_eV_per_atom": 0.73, "unenhanced_sommerfeld_coefficient_mJ_per_K2_per_mol_of_atoms": 1.73, "density_g_per_cm3": 15.27, "volume_Å3_per_atom": 17.13, "magnetic_order": "ferromagnetic", "kind_of_order_is_decided_in_this_method": true, "net_moment_μB_per_formula_unit": 0.51, "formation_energy_with_spin_orbit_eV_per_atom": -0.504, "band_gap_with_spin_orbit_eV": 0.0, "states_at_fermi_level_with_spin_orbit_per_eV_per_atom": 0.74, "dimensions_of_bonding": 3, "is_polar": false, "nearest_neighbours_Å": {"Pa–Ru": 2.85, "Ru–Au": 2.85}, "neighbours": {"Pa": "8 Ru at 2.85 Å and 4 Au at 3.00 Å [cuboctahedron]", "Ru": "4 Pa at 2.85 Å, 4 Au at 2.85 Å and 4 Ru at 3.00 Å [cuboctahedron]", "Au": "8 Ru at 2.85 Å and 4 Pa at 3.00 Å [cuboctahedron]"}, "shortest_distances_of_other_pairs_Å": {"Pa–Pa": 3.8, "Au–Au": 3.8}, "lowest_mixture_of_other_formulas": [{"formula": "PaRu3", "space_group": "Pm-3m", "share_of_atoms": 0.5, "formation_energy_eV_per_atom": -0.369, "structure_is_by_analogy": true}, {"formula": "PaAu2", "space_group": "P6/mmm", "share_of_atoms": 0.375, "formation_energy_eV_per_atom": -0.589, "structure_is_by_analogy": true}, {"formula": "Ru", "share_of_atoms": 0.125}], "energy_above_that_mixture_meV_per_atom": -53}, "notes_on_the_results": {"notes": ["The formation energy is relative to tetragonal Pa, hcp Ru and fcc Au.", "The relaxed crystal is itself among the listed phases, one from OQMD.", "DFT often gives a metal weak moments that the real one lacks, so this one's may not be real."]}, "run_times": {"relaxation_and_ground_state": ["The learned potential PET-MAD, first guess at the structure, which DFT may not use (4 atoms): 16 s on 4 vCPUs (AMD EPYC).", "r²SCAN single point, 3 runs (4 atoms): from 6 s (432 k-points, light settings) to 9 s (432 k-points, spin-polarised, light settings) on 4 vCPUs (Intel Xeon), summing to 23 s.", "r²SCAN relaxation (4 atoms, 504 k-points, spin-polarised, 5 steps): 23 s on 4 vCPUs (Intel Xeon).", "r²SCAN relaxation, 2 runs (4 atoms, 2,904 k-points): 12 s (5 steps) and 16 s (spin-polarised, 4 steps) on 16 vCPUs (Intel Xeon).", "r²SCAN single point, 5 runs (spin-polarised, light settings): from 31 s to 1.7 min (both of those: 8 atoms, 216 k-points) on 4 vCPUs (Intel Xeon), summing to 5.0 min.", "r²SCAN single point with band energies (4 atoms, 2,904 k-points, bands at 291 k-points, spin-polarised): 13 s on 16 vCPUs (Intel Xeon).", "r²SCAN single point with density of states (4 atoms, 2,000 k-points, spin-polarised): 41 s on 4 vCPUs (Intel Xeon).", "r²SCAN+SOC single point with density of states (4 atoms, 2,000 k-points): 26 s on 16 vCPUs (Intel Xeon).", "Together these used 45 vCPU-minutes."]}}